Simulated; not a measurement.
{"formula": "BaCO3", "space_group": "Pmmn", "property": "spin–orbit splittings at the band edges", "method": {"name": "r²SCAN with spin–orbit coupling", "program": "dft", "known_error": "In our tests on 11 semiconductors with no atom heavier than tellurium, r²SCAN's split-off energies were typically 5% under the measured ones (in Carrier and Wei, arXiv:cond-mat/0403409), while its gaps are usually too narrow, and its spin splittings have had only one test against measurement (Sakano et al., arXiv:1205.3005)."}, "notes": ["The bands, and so the gap, were made self-consistent with spin–orbit coupling, with no atom moved.", "The crystal has an inversion, which with time reversal keeps every level twofold, so no band's spins are split.", "Coordinates of k are in the reciprocal axes of the conventional cell.", "The remaining notes are on the crystal's structure and ground state.", "The gap in r²SCAN is typically 20 to 30% too narrow, by our tests."], "values": {"r²SCAN_gap_without_the_coupling_eV": 5.22, "r²SCAN_gap_with_the_coupling_eV": 5.22, "valence_top_at": "zone-boundary point k = (0, 0, 0.5)", "conduction_bottom_at": "near k = (0.21, 0.35, 0)", "valence_spin_splitting_meV": 0, "valence_spin_splitting_coefficient_α_eV_Å": 0, "conduction_spin_splitting_meV": 0, "conduction_spin_splitting_coefficient_α_eV_Å": 0}, "structure": {"origin_choice": 2, "cell": {"a": 5.188, "b": 5.539, "c": 4.627}, "sites": [["Ba", "2a", 0.25, 0.25, 0.1226], ["C", "2b", 0.25, 0.75, 0.4952], ["O", "2b", 0.25, 0.75, 0.216], ["O", "4e", 0.25, 0.5486, 0.6342]], "relaxed_in": "r²SCAN", "starting_structure": "a calculated one from the Materials Cloud three-dimensional crystals database, as copied in the data set Massive Atomic Diversity"}, "ground_state": {"method": "r²SCAN", "program": "dft", "energy_above_hull_meV_per_atom": 47, "magnetic_order": "none"}, "notes_on_the_results": {"notes": ["Without the coupling, neither edge is a threefold level that lies clear of the other bands, so no split-off energy is given.", "The remaining notes are on the crystal's structure and ground state.", "The crystal lies 47 meV per atom above another structure of this formula, a measured one (COD 9013804) in space group Pnma."]}, "run_times": {"this_property": ["r²SCAN+SOC single point with band energies (10 atoms, 72 k-points, with a search for the band edges over many further k-points): 7 s on 16 vCPUs (AMD EPYC)."]}}